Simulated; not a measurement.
{"film": "amorphous In–Sn–Zn oxide (In:Sn:Zn = 3:1:2)", "defect": "one added H", "series": "Added H atoms in amorphous In–Sn–Zn oxide (In:Sn:Zn = 3:1:2), from site to site", "method": "Plane-wave PAW DFT in our DFT code, at the one k-point (¼, ¼, ¼) and at the film's own fixed lattice. r²SCAN found the structures, with the middle of a smooth cutoff at 330 eV in the searches and then at 540 eV. HSE06, DD-PBE0 and HISS are single points at those structures, at 510 eV. DD-PBE0 has 1/ε∞ = 0.251 of exact exchange, by the film's calculated ε∞, and HISS is a double range-separated hybrid. An even number of electrons was relaxed without spin, and then tested for a lower magnetic state in r²SCAN, but in the hybrids only at saddles with a narrow gap. \"HSE06, relaxed\" is no single point, but has each structure converged again in HSE06. At each charge DFT relaxed starting structures about the site, and for a full shell that stayed there a learned potential proposed more. The lowest form at the site was taken, which needn't be the lowest in the cell. Where hops were searched, it then settled, step by step, into any lower minimum that it reaches with its electrons kept, either over less than 0.2 eV or, if that minimum is no hop away, by a way no higher than its lowest hop. Values are for the settled form unless they say otherwise. H was searched throughout one sphere, of radius 3.5 Å about an O, so its forms lie at different places. At +1 it's a hydroxyl. At −1 it was searched as H⁻ on metal, and separately as a hydroxyl beside two electrons that metals trap within 4.2 Å of the H, and a level takes the lower of those in each method unless it says otherwise. That second search mostly began by drawing two metals together as the O between them made way, or by making room for a lone pair on any Sn, Sb or Ge. It had no learned potential, hops or settling, so how fast its form arises is unknown, and charge 0 wasn't started from it. A hop moves an O or H by over 1.5 Å to another site, or changes what an H is bonded to. It keeps any trapped electrons at every minimum and saddle on its way, and in r²SCAN has a barrier back of at least 0.15 eV. Its barrier is r²SCAN's highest saddle over the start, with no zero-point energy or correction for images. Where it has several, those within 0.1 eV of that one were tested too, and some lower ones, as where its prefactor is large. Its rate adds the waiting time over any of them that lengthens the wait by a quarter or more in some method. An untested one may still be the slowest. A rate is along that one way, and counts no time in any minimum but the start. A hop's end may fall further. A single hop may be undone, so these aren't the activation energies of diffusion. Climbing-image nudged elastic bands (NEBs) ran towards the likeliest neighbouring minima. A saddle was sought at each hump, and any that converged was relaxed down both sides, until saddles, or NEBs with no hump, joined the two ends, or a few rounds had run. The lowest hops found are given, with each sort of end in turn. Rates are from harmonic transition-state theory with quantum modes and no thermal expansion, times Skodje and Truhlar's tunnelling factor for a parabolic barrier. A prefactor is one saddle's rate divided by exp(−barrier/kT), so it includes the zero-point energy, which the barrier leaves out. Every method's rate has r²SCAN's prefactor, in which any other mode within 15 cm⁻¹ of zero counts as 15. The modes are the whole cell's, at the lower cutoff. Structures and charges are r²SCAN's. A metal counts as bonded to O and to H within 2.65 and 2.45 Å for In, 2.6 and 2.35 Å for Sn and 2.5 and 2.25 Å for Zn. A bond to O is broken or made if it passes that by 0.15 Å on both sides. Coordinates are in Å from the O, the vacant site, the H or the middle of two H.", "film's_making": "The film is modelled by 6 cubic and periodic cells of 145 atoms, with no surface and no hydrogen of their own. They're fully oxidised (In at +3, Sn at +4, Zn at +2), so no cation dopes them, and they have no carriers. A learned potential cooled each from a melt, at 30 K/ps from 1,900 to 700 K, at no pressure. Its cations began mixed at random, and cells so small can't show whether they would separate. r²SCAN relaxed the cells to zero pressure, though a cube keeps a shear stress, mostly of 1 to 2 GPa, and aged them: it put a vacancy (neutral, and +2) or a proton at each O, or a hydride beside each metal atom, relaxed, undid that and relaxed again, and kept forms that were over 0.04 eV lower with no O–O or metal–metal bond. A wider search can still find lower ones. A sputtered or ALD film isn't made so, and its structure may differ.", "known_errors": "A random sample of defects was repeated, across some tens of amorphous oxides of In or Sn with various other cations. At the same structures, 55 r²SCAN barriers differed in VASP by 0.04 eV (root mean square; 5% of their mean). Against the RPA at the same structures, 227 barriers differed by 14% of their mean in r²SCAN, 8% in HSE06, 7% in DD-PBE0 and 18% in HISS (root mean squares). On average r²SCAN's were 7% lower, and HISS's 7% higher. The following tests are of the same methods in amorphous In–Ga–Zn oxides, and not in this film. At 34 sites r²SCAN's search was repeated with twice the effort and another seed. Of their 50 lowest barriers, 37 stayed within 0.05 eV. The rest moved by a median of 24%, and three several-fold, mostly as the defect began in another form. At the full cutoff and with opposite finite differences, 12 hops' r²SCAN prefactors moved by 0.08 of a decade (root mean square; 20%), but the harmonic approximation itself wasn't tested. Converged again in cells eight times as large, in r²SCAN at the lower cutoff, 61 barriers moved by 0.10 eV (root mean square; 12% of their mean), and most where the defect rearranges the film widely. Nine more had saddles whose filled level lay over r²SCAN's conduction edge or within 0.3 eV of it, and at least four of those ionised. Even with their electrons kept at the defect, the nine fell by 25% on average (17% in HSE06 at those structures), and two by over 75%. ", "lab_check": "Nothing that this method gives for defects in this film has been checked against measurements. Against six measured amorphous oxides with Sn or Mg, HSE06's gaps were on average 31% too narrow, and HISS's and DD-PBE0's 12 and 15% off (root mean squares). What follows is of the same method in oxides of In, Ga and Zn alone. We found no measurement of single hops in a film, or of H⁻'s, so only H⁺'s long-range diffusion was tested. For H⁺ in crystalline In₂O₃, HSE06's diffusivity at 450 °C was 6 times the measured one, within our bar of 30 times, but its activation energy was 44% (0.21 eV) too high, which misses our bar of 25%. In amorphous InGaZnO₄, HSE06's diffusivity (a geometric mean of eight cells) was off from four measured ones by a factor of 12 (from the logarithms' root mean square), within the bar of 30, being about 12 times too low at 100 °C and 19 times too high at 400. Its activation energy was 54% (0.44 eV) over the slope through those four, which misses the bar of 25%, and the other methods' were 46 to 68% over. The search was widened after the first comparison, in which HSE06 had a factor of 14 and 61%. The four are from one study, by way of a later paper's figure, of films rich in H whose ratio we took to be 1:1:1, and don't lie on one line: deuterium's slope up to 200 °C is 0.89 eV, and H's from 300 °C is 1.29. In crystalline ZnO, where we set no bar as measured slopes disagree, HSE06's diffusivity at 300 °C was about 85 times two measured ones, which traps may lower. Models of films' anneals and transistors' drift that were built on like calculations have missed their tests against measurements.", "cell": {"atoms": "In30 Sn10 Zn20 O85", "side_Å": 12.25, "film's_density_g/cm³": 6.55}, "site": "cell 4, site 110, an O that was chosen at random, apart from its cell's others", "charges": [{"charge": "+1", "start": {"hydrogen_is": "a hydroxyl", "hydrogen": [{"nearest_O_Å": 0.978, "next_O_Å": 2.22, "between_those_O_Å": 3.15, "nearest_O's_metals": "Zn at 2.10 Å (5 O), In at 2.23 Å (6 O), Sn at 2.28 Å (6 O)", "Bader_charge_e": 0.61}]}, "search": "20 relaxations at neighbouring places, 34 NEBs and 35 saddles", "hops": [{"hop": "the proton moves to another O", "saddles_on_the_way": 1, "H_moves_Å": [0.93], "film's_change": {"furthest_move": "In by 0.71 Å", "move_over_0.5_Å": "1 In", "bonds_broken": "2 In–O", "bonds_made": "1 In–O"}, "saddle": {"its_unstable_mode_moves_most": "H", "hydrogen": [{"nearest_O_Å": 1.216, "next_O_Å": 1.29, "between_those_O_Å": 2.5, "nearest_O's_metals": "Zn at 1.96 Å (4 O), Zn at 1.98 Å (5 O), Sn at 2.14 Å (6 O)", "Bader_charge_e": 0.62}], "atoms_within_3.5_Å_of_the_moving_H_xyz": "H 0.00 0.00 0.00; O -0.50 -0.07 1.10; O 0.63 0.17 -1.11; O -1.27 1.77 -0.53; Zn -0.53 -2.01 1.51; Zn 0.35 1.34 2.18; In 1.97 1.81 -0.66; O 1.49 -2.33 -0.13; O -1.35 -2.45 -0.35; Sn -0.63 1.34 -2.42; Sn -2.37 0.96 1.22; Zn 1.73 -1.42 -1.87; O 1.59 2.63 1.34; O 3.18 0.28 1.06; O -3.38 -0.32 0.08", "imaginary_wavenumber_cm⁻¹": 1062}, "end": {"hydrogen_is": "a hydroxyl", "hydrogen": [{"nearest_O_Å": 1.001, "next_O_Å": 1.83, "between_those_O_Å": 2.82, "nearest_O's_metals": "Zn at 2.00 Å (4 O), Zn at 2.03 Å (5 O), Sn at 2.17 Å (6 O)", "Bader_charge_e": 0.64}]}, "end_over_the_start_eV": {"r²SCAN": 0.26, "HSE06": 0.2, "DD-PBE0": 0.2, "HISS": 0.19, "HSE06, relaxed": 0.21}, "barrier_eV": {"r²SCAN": 0.42, "HSE06": 0.4, "DD-PBE0": 0.4, "HISS": 0.45, "HSE06, relaxed": 0.41}, "barrier's_range_across_methods": {"eV": 0.06, "percent_of_their_mean": 14}, "zero-point_change_eV": -0.13, "rates": {"100 °C": {"prefactor_THz": 250.0, "log10_of_the_rate_per_second": {"r²SCAN": 8.7, "HSE06": 9.0, "DD-PBE0": 9.0, "HISS": 8.3, "HSE06, relaxed": 8.9}, "range_in_decades": 0.8, "H's_rate_over_D's": 3.0}, "250 °C": {"prefactor_THz": 83.0, "log10_of_the_rate_per_second": {"r²SCAN": 9.9, "HSE06": 10.1, "DD-PBE0": 10.0, "HISS": 9.5, "HSE06, relaxed": 10.0}, "range_in_decades": 0.6, "H's_rate_over_D's": 2.4}, "400 °C": {"prefactor_THz": 47.0, "log10_of_the_rate_per_second": {"r²SCAN": 10.5, "HSE06": 10.7, "DD-PBE0": 10.7, "HISS": 10.3, "HSE06, relaxed": 10.6}, "range_in_decades": 0.4, "H's_rate_over_D's": 2.1}}}, {"hop": "the proton moves to another O", "saddles_on_the_way": 1, "H_moves_Å": [1.3], "film's_change": {"furthest_move": "In by 0.72 Å", "move_over_0.5_Å": "1 In", "bonds_broken": "2 In–O and 1 Sn–O", "bonds_made": "1 In–O"}, "saddle": {"its_unstable_mode_moves_most": "H", "hydrogen": [{"nearest_O_Å": 1.206, "next_O_Å": 1.25, "between_those_O_Å": 2.4, "nearest_O's_metals": "Zn at 2.04 Å (5 O), Sn at 2.13 Å (5 O), In at 2.20 Å (6 O)", "Bader_charge_e": 0.62}], "atoms_within_3.5_Å_of_the_moving_H_xyz": "H 0.00 0.00 0.00; O 0.03 0.93 -0.77; O 0.40 -1.08 0.48; Zn 1.10 -0.56 -1.66; O -2.22 -1.46 0.14; Zn -1.42 -0.98 2.03; O -0.44 -1.86 -2.05; In 1.86 -0.84 1.93; O -1.66 0.90 2.13; In 1.12 2.72 -0.10; In -0.62 -2.92 -0.15; O 2.30 1.28 1.51; Sn -1.37 2.07 -1.90; O -1.94 2.69 -0.08; In -2.49 -1.24 -1.95", "imaginary_wavenumber_cm⁻¹": 987}, "end": {"hydrogen_is": "a hydroxyl", "hydrogen": [{"nearest_O_Å": 0.995, "next_O_Å": 1.74, "between_those_O_Å": 2.61, "nearest_O's_metals": "In at 2.09 Å (6 O), In at 2.22 Å (6 O), Zn at 2.33 Å (5 O)", "Bader_charge_e": 0.63}]}, "end_over_the_start_eV": {"r²SCAN": 0.32, "HSE06": 0.29, "DD-PBE0": 0.29, "HISS": 0.29, "HSE06, relaxed": 0.3}, "barrier_eV": {"r²SCAN": 0.51, "HSE06": 0.54, "DD-PBE0": 0.55, "HISS": 0.63, "HSE06, relaxed": 0.55}, "barrier's_range_across_methods": {"eV": 0.11, "percent_of_their_mean": 20}, "zero-point_change_eV": -0.15, "rates": {"100 °C": {"prefactor_THz": 2200.0, "log10_of_the_rate_per_second": {"r²SCAN": 8.4, "HSE06": 8.0, "DD-PBE0": 8.0, "HISS": 6.9, "HSE06, relaxed": 7.9}, "range_in_decades": 1.5, "H's_rate_over_D's": 3.8}, "250 °C": {"prefactor_THz": 650.0, "log10_of_the_rate_per_second": {"r²SCAN": 9.9, "HSE06": 9.6, "DD-PBE0": 9.6, "HISS": 8.8, "HSE06, relaxed": 9.5}, "range_in_decades": 1.1, "H's_rate_over_D's": 2.8}, "400 °C": {"prefactor_THz": 340.0, "log10_of_the_rate_per_second": {"r²SCAN": 10.7, "HSE06": 10.5, "DD-PBE0": 10.4, "HISS": 9.9, "HSE06, relaxed": 10.4}, "range_in_decades": 0.8, "H's_rate_over_D's": 2.3}}}, {"hop": "the proton moves to another O", "saddles_on_the_way": 1, "at_the_highest": "H turns on its O", "H_moves_Å": [2.73], "film's_change": {"furthest_move": "Zn by 2.00 Å", "move_over_0.5_Å": "1 Zn", "bonds_broken": "1 In–O and 2 Zn–O", "bonds_made": "2 Zn–O"}, "saddle": {"its_unstable_mode_moves_most": "H", "hydrogen": [{"nearest_O_Å": 0.973, "next_O_Å": 1.95, "between_those_O_Å": 2.82, "nearest_O's_metals": "Zn at 1.95 Å (5 O), In at 2.06 Å (6 O)", "Bader_charge_e": 0.58}], "atoms_within_3.5_Å_of_the_moving_H_xyz": "H 0.00 0.00 0.00; O -0.39 0.26 -0.85; O 1.40 0.27 1.32; O -0.39 -2.20 0.15; Zn 0.12 -1.33 -1.86; In -0.24 2.29 -0.53; In 1.02 -1.83 1.57; Zn -2.01 -1.69 1.37; O 2.04 1.96 -1.16; O -2.64 0.05 1.72; O -0.52 2.66 1.64; O -2.58 1.95 -0.78; Zn -1.63 1.33 2.65; O 2.06 -1.12 -2.58", "imaginary_wavenumber_cm⁻¹": 218}, "end": {"hydrogen_is": "a hydroxyl", "hydrogen": [{"nearest_O_Å": 0.965, "next_O_Å": 2.47, "between_those_O_Å": 3.03, "nearest_O's_metals": "In at 2.22 Å (6 O), In at 2.24 Å (6 O), In at 2.56 Å (6 O)", "Bader_charge_e": 0.54}]}, "end_over_the_start_eV": {"r²SCAN": 0.18, "HSE06": 0.08, "DD-PBE0": 0.08, "HISS": -0.01, "HSE06, relaxed": 0.08}, "barrier_eV": {"r²SCAN": 0.65, "HSE06": 0.52, "DD-PBE0": 0.52, "HISS": 0.44, "HSE06, relaxed": 0.54}, "barrier's_range_across_methods": {"eV": 0.21, "percent_of_their_mean": 39}, "zero-point_change_eV": 0.01, "rates": {"100 °C": {"prefactor_THz": 0.65, "log10_of_the_rate_per_second": {"r²SCAN": 3.0, "HSE06": 4.8, "DD-PBE0": 4.7, "HISS": 5.9, "HSE06, relaxed": 4.5}, "range_in_decades": 2.8, "H's_rate_over_D's": 1.2}, "250 °C": {"prefactor_THz": 0.69, "log10_of_the_rate_per_second": {"r²SCAN": 5.6, "HSE06": 6.8, "DD-PBE0": 6.8, "HISS": 7.6, "HSE06, relaxed": 6.6}, "range_in_decades": 2.0, "H's_rate_over_D's": 1.2}, "400 °C": {"prefactor_THz": 0.71, "log10_of_the_rate_per_second": {"r²SCAN": 7.0, "HSE06": 7.9, "DD-PBE0": 7.9, "HISS": 8.6, "HSE06, relaxed": 7.8}, "range_in_decades": 1.6, "H's_rate_over_D's": 1.2}}}]}, {"charge": "−1", "start": {"hydrogen_is": "H on metal", "hydrogen": [{"nearest_O_Å": 2.529, "its_metals": "In at 1.78 Å (4 O), In at 2.30 Å (4 O)", "Bader_charge_e": -0.42}]}, "search": "22 relaxations at neighbouring places, 13 NEBs and 19 saddles", "ionising": "It can give electrons to the conduction band, as it becomes a hydroxyl. In r²SCAN the lowest such way found has its top 0.54 eV over the start. That is only an upper bound, and has no rate, since the band lies well over its true edge at this k-point. That way is lower than any hop that was found at this charge, so in r²SCAN it would probably ionise first.", "hops": [{"hop": "H moves among the metals", "saddles_on_the_way": 2, "H_moves_Å": [3.12], "film's_change": {"furthest_move": "O by 1.42 Å", "move_over_0.5_Å": "3 O", "bonds_broken": "3 In–O", "bonds_made": "2 In–O"}, "saddle": {"its_unstable_mode_moves_most": "H", "hydrogen": [{"nearest_O_Å": 2.222, "its_metals": "Zn at 1.71 Å (4 O), Zn at 2.03 Å (4 O), In at 2.20 Å (6 O)", "Bader_charge_e": -0.44}], "atoms_within_3.5_Å_of_the_moving_H_xyz": "H 0.00 0.00 0.00; Zn -1.17 -1.01 -0.72; Zn -1.04 0.85 1.52; In 0.47 1.63 -1.40; O 2.20 0.04 0.30; O -2.25 -0.45 0.82; O 0.08 2.33 0.72; O -0.49 -0.16 -2.47; In 1.52 -1.97 0.55; O 0.35 -2.47 -1.08; In 1.84 1.42 1.85; O -2.16 1.52 -1.55; O 0.13 0.51 3.07; O -0.03 -2.58 2.04; Zn 0.70 -1.70 -2.94", "imaginary_wavenumber_cm⁻¹": 201}, "end": {"hydrogen_is": "H on metal", "hydrogen": [{"nearest_O_Å": 2.398, "its_metals": "In at 1.75 Å (5 O), Zn at 1.81 Å (4 O)", "Bader_charge_e": -0.37}]}, "end_over_the_start_eV": {"r²SCAN": 0.14, "HSE06": 0.18, "DD-PBE0": 0.19, "HISS": 0.27, "HSE06, relaxed": 0.17}, "barrier_eV": {"r²SCAN": 0.91, "HSE06": 1.04, "DD-PBE0": 1.04, "HISS": 1.29, "HSE06, relaxed": 1.02}, "barrier's_range_across_methods": {"eV": 0.37, "percent_of_their_mean": 35}, "zero-point_change_eV": -0.07, "rates": {"100 °C": {"prefactor_THz": 350.0, "log10_of_the_rate_per_second": {"HSE06": 0.5, "DD-PBE0": 0.4, "HISS": -2.8, "HSE06, relaxed": 0.8}, "range_in_decades": 3.6, "H's_rate_over_D's": 1.1}, "250 °C": {"prefactor_THz": 270.0, "log10_of_the_rate_per_second": {"HSE06": 4.4, "DD-PBE0": 4.4, "HISS": 2.0, "HSE06, relaxed": 4.6}, "range_in_decades": 2.6, "H's_rate_over_D's": 1.1}, "400 °C": {"prefactor_THz": 240.0, "log10_of_the_rate_per_second": {"HSE06": 6.6, "DD-PBE0": 6.6, "HISS": 4.8, "HSE06, relaxed": 6.8}, "range_in_decades": 2.0, "H's_rate_over_D's": 1.1}}, "notes": ["At the saddle, in r²SCAN, the highest filled level lies over the conduction edge or within 0.3 eV of it, so in a larger cell the band may take its electrons."]}]}], "note_on_the_runs": "A run of rough relaxations has up to four, with the time of all and the steps of the longest.", "run_times": ["rough r²SCAN relaxations of a search, in our DFT code, 11 runs (146 atoms): 292 to 1,217 s each on 4 vCPUs (AMD EPYC, Intel Xeon).", "rough r²SCAN bands, with their saddles and descents, in our DFT code, 47 runs (146 atoms): 196 to 7,040 s each on 4 vCPUs (AMD EPYC, Intel Xeon).", "r²SCAN saddle search and single point, in our DFT code, 5 runs (146 atoms): 149 to 303 s each on 8 vCPUs (AMD EPYC, Intel Xeon).", "single points in HSE06, DD-PBE0, HISS, with the search for lower states, in our DFT code, 8 runs (146 atoms): 34 to 83 s each on one H100.", "HSE06 saddle search and single point, in our DFT code, 4 runs (146 atoms): 26 to 28 s each on one H100.", "r²SCAN relaxation and single point, in our DFT code, 4 runs (146 atoms): 120 to 296 s each on 8 vCPUs (AMD EPYC, Intel Xeon).", "HSE06 relaxation and single point, in our DFT code, 3 runs (146 atoms): 20 to 21 s each on one H100.", "the whole cell's rough r²SCAN force constants, by finite differences, in our DFT code, 6 runs (146 atoms): 131 to 139 s each on one H100.", "HSE06 relaxation and single point, in our DFT code, with no result as it stopped with an error: 2 s on one H100.", "HSE06 relaxation and single point, in our DFT code (146 atoms): 327 s on 16 vCPUs (Intel Xeon)."]}